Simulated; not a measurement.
{"formula": "LaNiGa2", "space_group": "Cmmm", "property": "phonon spectrum", "method": {"name": "harmonic phonons by finite displacements in r²SCAN", "program": "Our DFT code for the forces and phonopy 4.13 for the interpolation, with our own scripts for the force constants and sums", "known_error": "In our tests of r²SCAN, 11 of 136 crystals with a measured structure had an imaginary mode, and in 7 crystals whose lowest mode was at 20i to 73i cm⁻¹, VASP's lay within 9 cm⁻¹ of it."}, "notes": ["The force constants are from frozen waves at 13 distinct wavevectors, on a superlattice that is at least 11 Å across. The softest waves were calculated again with more k-points.", "The electrons are smeared by 0.15 eV, which weakens any anomaly that comes from the Fermi surface.", "The zone's boundary is listed only where a wave doubles the cell.", "In a metal an imaginary mode can depend on the functional: in our test on a compound without moments, one of about 70i cm⁻¹ in r²SCAN was a real 75 in PBEsol.", "The k-points can move a metal's low modes far: in our tests a denser mesh raised one by half in one metal, and made a large imaginary one real in another.", "The dispersion's lines are in the reciprocal axes of the conventional cell, and run from Γ up to the wave that doubles the primitive cell. A point with * is interpolated, which is least sure for the lowest branches, and can make a real mode imaginary.", "A negative frequency is an imaginary one.", "Wavevectors q are in the reciprocal axes of the conventional cell. After ≡ comes the shortest equivalent one."], "caution": "Some of these results are doubtful; see the notes after them.", "structure": {"cell": {"a": 4.234, "b": 17.572, "c": 4.246}, "sites": [["La", "4i", 0, 0.3588, 0], ["Ni", "4j", 0, 0.0712, 0.5], ["Ga", "2a", 0, 0, 0], ["Ga", "2c", 0.5, 0, 0.5], ["Ga", "4j", 0, 0.2093, 0.5]], "relaxed_in": "r²SCAN", "starting_structure": "a calculated one from the Materials Project"}, "values": {"has_imaginary_modes": true, "most_imaginary_frequency_cm-1": -26, "most_imaginary_at": "q = (1/2, 0, 1/2)", "highest_frequency_cm-1": 276, "optical_frequencies_at_gamma_cm-1": [74, 78, 78, 90, 109, 112, 113, 120, 123, 131, 137, 145, 148, 148, 155, 183, 213, 214, 238, 239, 243], "frequencies_at_zone_boundary_cm-1": {"q = (1/2, 1/2, 1/2)": [-25, 61, 67, 82, 96, 110, 114, 114, 117, 124, 128, 132, 133, 142, 160, 162, 165, 176, 179, 189, 192, 202, 215, 276], "q = (1, 0, 1/2) ≡ (0, 1, 1/2)": [38, 60, 75, 78, 87, 90, 96, 97, 110, 118, 122, 125, 130, 132, 141, 148, 168, 173, 175, 198, 200, 218, 242, 257], "q = (0, 0, 1/2)": [40, 68, 69, 73, 75, 88, 97, 101, 109, 115, 115, 129, 131, 138, 141, 144, 164, 167, 196, 198, 198, 205, 242, 258], "q = (1, 0, 0) ≡ (0, 1, 0)": [47, 52, 52, 53, 74, 75, 82, 92, 116, 120, 127, 131, 131, 135, 139, 145, 150, 150, 179, 211, 223, 237, 240, 241], "q = (1/2, 1/2, 0)": [64, 69, 79, 82, 87, 88, 93, 109, 112, 117, 122, 127, 129, 144, 145, 157, 168, 172, 179, 199, 203, 217, 239, 260]}, "dispersion_cm-1": {"(ζ, 0, 0)": {"ζ = 0": [0, 0, 0, 74, 78, 78, 90, 109, 112, 113, 120, 123, 131, 137, 145, 148, 148, 155, 183, 213, 214, 238, 239, 243], "ζ = 1/4*": [40, 48, 75, 76, 78, 79, 96, 106, 111, 118, 124, 129, 131, 135, 135, 142, 155, 178, 186, 196, 213, 217, 237, 257], "ζ = 1/2": [63, 70, 79, 83, 87, 88, 93, 108, 113, 116, 120, 129, 130, 144, 144, 159, 164, 176, 176, 199, 203, 217, 239, 260], "ζ = 3/4*": [52, 62, 69, 70, 70, 90, 95, 106, 115, 119, 126, 126, 131, 133, 138, 144, 147, 170, 190, 200, 211, 219, 237, 257], "ζ = 1": [47, 52, 52, 53, 74, 75, 82, 92, 116, 120, 127, 131, 131, 135, 139, 145, 150, 150, 179, 211, 223, 237, 240, 241]}, "(0, ζ, 0)": {"ζ = 0": [0, 0, 0, 74, 78, 78, 90, 109, 112, 113, 120, 123, 131, 137, 145, 148, 148, 155, 183, 213, 214, 238, 239, 243], "ζ = 1/4*": [13, 14, 24, 74, 75, 78, 87, 110, 110, 115, 123, 123, 131, 137, 145, 148, 148, 153, 182, 213, 214, 238, 239, 243], "ζ = 1/2": [26, 27, 46, 69, 72, 76, 83, 105, 112, 120, 122, 129, 131, 135, 144, 149, 149, 149, 180, 212, 218, 238, 239, 242], "ζ = 3/4*": [38, 40, 60, 63, 65, 75, 82, 98, 114, 121, 125, 131, 133, 133, 141, 146, 150, 150, 180, 212, 221, 237, 240, 241], "ζ = 1": [47, 52, 52, 53, 74, 75, 82, 92, 116, 120, 127, 131, 131, 135, 139, 145, 150, 150, 179, 211, 223, 237, 240, 241]}, "(0, 0, ζ)": {"ζ = 0": [0, 0, 0, 74, 78, 78, 90, 109, 112, 113, 120, 123, 131, 137, 145, 148, 148, 155, 183, 213, 214, 238, 239, 243], "ζ = 1/8*": [22, 25, 42, 75, 75, 85, 89, 101, 113, 116, 119, 120, 131, 135, 137, 147, 152, 168, 182, 212, 212, 225, 240, 251], "ζ = 1/4*": [41, 46, 71, 73, 75, 89, 90, 100, 105, 113, 116, 125, 130, 134, 135, 145, 157, 178, 184, 206, 210, 211, 240, 256], "ζ = 3/8*": [48, 57, 72, 74, 79, 88, 91, 95, 109, 114, 123, 126, 132, 134, 136, 142, 162, 172, 194, 200, 201, 207, 241, 258], "ζ = 1/2": [40, 68, 69, 73, 75, 88, 97, 101, 109, 115, 115, 129, 131, 138, 141, 144, 164, 167, 196, 198, 198, 205, 242, 258]}}, "density_of_states": {"bin_width_cm-1": 20, "percent_of_modes": [0, 1, 4, 11, 11, 14, 18, 8, 7, 9, 9, 3, 2, 3], "percent_imaginary": 0.2}, "mean_frequency_cm-1": null, "zero_point_energy_meV_per_atom": null, "vibrational_entropy_J_per_K_mol_atoms": null, "isochoric_heat_capacity_J_per_K_mol_atoms": null}, "ground_state": {"method": "r²SCAN", "program": "our DFT code", "energy_above_hull_meV_per_atom": 0, "magnetic_order": "none"}, "notes_on_the_results": {"notes": ["There are imaginary modes at 2 of the 13 wavevectors that were calculated. The lowest calculated mode is 26i cm⁻¹ at q = (1/2, 0, 1/2). It has 67% of its kinetic energy on Ga and 33% on La. Ga moves furthest. So the crystal, as calculated, would distort at 0 K, unless zero-point motion prevents it. Heat can make such a structure stable, which harmonic phonons can't show.", "The sums over the modes don't count as values, since they need every mode to be real. With every imaginary mode, which is 0.2% of all, taken as a real one of the same size, the sums over the zone give a mean frequency of 137 cm⁻¹, a zero-point energy of 25.5 meV per atom, and at 298 K an entropy of 38.1 and a heat capacity of 23.9 J/(K·mol of atoms)."]}, "run_times": {"this_property": ["Our DFT code, r²SCAN single point (8 atoms, 576 k-points): 37 s on 4 vCPUs (AMD EPYC).", "Our DFT code, r²SCAN single point, 95 runs: from 15 s (8 atoms, 576 k-points) to 12 min (64 atoms, 72 k-points) on 16 vCPUs, summing to 4.1 h.", "phonopy, phonon spectrum and thermal properties from given force constants (8 atoms): 2 s on 4 vCPUs (AMD EPYC).", "phonopy, phonon density of states from given force constants (8 atoms): 2 s on 4 vCPUs (AMD EPYC).", "phonopy, phonon dispersion from given force constants (8 atoms): 2 s on 4 vCPUs (AMD EPYC).", "Together these used 65 vCPU-hours."]}}